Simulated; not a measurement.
{"formula": "LiCrGeO4", "space_group": "Imma", "property": "magnetocrystalline anisotropy and orbital moments", "method": {"name": "r²SCAN with spin–orbit coupling, in the projected form, by second variation, without the spins' canting", "program": "dft", "known_error": "On insulators with first-row d³ or high-spin d⁵ ions in our tests, it missed the measured anisotropy by up to 0.35 meV per magnetic atom. On eight of those in the DFT code, second variation missed by up to 0.13 meV, which was half of that crystal's measured value, and gave the wrong sign for one with a tiny anisotropy. r²SCAN has no unique form for spins that can tilt. On 60 random magnets with small cells, in the DFT code but with older PAW data and coarser k-meshes, the spin–orbit part in its multicollinear form, which we trust less, differed from the projected form's by a median of 21%, and had the other sign for 6."}, "notes": ["These values belong to the calculated collinear order, which may well not be the real one, and another order would have others.", "Spin–orbit coupling is added to the collinear state by second variation. In r²SCAN the spin moments within atomic spheres are Cr ±2.41 μB. This calculation leaves out the U, so its moments and gap differ from the ground state's. Without spin–orbit coupling, and on a rough k-mesh, the gap is about 2.7 eV.", "The anisotropy is for 0 K, and includes the dipolar energy. We haven't tested the orbital moments against measurements.", "The remaining notes are on the crystal's structure and ground state.", "In our tests on oxides, the gap in r²SCAN with a U missed measured ones by 0.5 eV on average, and was about as often too wide as too narrow.", "r²SCAN+U can choose the wrong magnetic order, or give one to a crystal that really has none."], "caution": "Some of these results are doubtful; see the notes after them.", "structure": {"cell": {"a": 5.756, "b": 5.838, "c": 8.253}, "sites": [["Li", "4e", 0, 0.25, 0.6182], ["Cr", "4a", 0, 0, 0], ["Ge", "4c", 0.25, 0.25, 0.25], ["O", "8h", 0, 0.0295, 0.242], ["O", "8i", 0.2321, 0.25, 0.0231]], "relaxed_in": "r²SCAN+U (U = 1 eV on Cr)", "starting_structure": "a calculated one, made by putting other elements into a structure from the Materials Project or the Crystallography Open Database and relaxing it with the learned potential PET-OMat"}, "values": {"anisotropy_constant_MJ_per_m3": 0.067, "anisotropy_energy_meV_per_magnetic_atom": 0.029, "easy_axis": "a", "hard_axis": "b", "direction_is_clear_of_the_known_error": false, "orbital_moments_μB": {"spins along a": {"Cr": -0.023}, "spins along c": {"Cr": -0.021}}}, "ground_state": {"method": "r²SCAN+U", "program": "dft", "energy_above_hull_meV_per_atom": 0, "magnetic_order": "antiferromagnetic"}, "notes_on_the_results": {"notes": ["In the calculated order, spins are opposed in all of the Cr–Cr pairs at 2.92 Å. The real crystal's pattern can be another.", "The easiest direction comes out as a. Spins along c cost 0.0291 meV per magnetic atom more, and along b, the hardest, 0.0775. The barrier between the first two is K = 0.067 MJ/m³. K is less than semilocal functionals usually miss by in an insulator, so which direction is easier isn't settled.", "In meV per magnetic atom, the energy along c less that along a is made of +0.0258 from spin–orbit coupling in second variation and +0.0033 from the dipolar fields between the atoms (without a sample's shape). Half the change in each element's spin–orbit energy is Li +0.0000, Cr +0.0240, Ge +0.0017, O +0.0003. That splits what two elements cause together equally between them, and would add up to the first part if second order were exact.", "Orbital moments are means over a site's atoms, projected on orthogonalised (Löwdin) atomic orbitals, in second variation, and positive where parallel to the atom's spin.", "The dipolar part is summed over the spin density of the run without spin–orbit coupling. It leaves out each atom's field on itself, taking an atom to be all the points that lie nearest to it. With touching spheres as the atoms, it would be +0.0042 meV per magnetic atom, in place of +0.0033.", "In its projected form, r²SCAN sees the spin density only along the direction that is being tested, so a tilt of the spins away from that direction has no exchange field. Symmetry lets the spins cant when they lie along some of these directions. The projected form leaves out the energy of that canting, which can exceed the whole anisotropy, and reverse its sign. Second variation in the multicollinear form, which includes canting but can also give an ion a false anisotropy, above all one of spin ½, would make the whole energy along c less that along a +0.0219 meV per magnetic atom, in place of +0.0291.", "The finest k-mesh has 512 points, with a smearing of 0.05 eV. The directions are compared by their free energies at that smearing. The PAW data and the cutoff, of 594 eV, are the defaults of the DFT code."]}, "run_times": {"this_property": ["r²SCAN single point (14 atoms, 4×4×4 k-mesh, spin-polarised): 16 s on 4 vCPUs (Intel Xeon).", "NumPy and SciPy, dipolar sum over the spin density: 11 s on 4 vCPUs (Intel Xeon).", "r²SCAN single point with force-theorem magnetic anisotropy, continued from the converged state, 2 runs (14 atoms, 4×4×4 k-mesh, 8×8×8 k-mesh for the non-self-consistent bands, spin-polarised): 2.1 to 2.6 min each on 4 vCPUs (Intel Xeon).", "Together these used 20 vCPU-minutes."]}}